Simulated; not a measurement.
{"formula": "Co2Pt", "space_group": "Cmcm", "property": "band gap", "method": {"name": "HSE06, without phonons or spin–orbit coupling", "program": "dft", "known_error": "In our tests HSE06 closed several narrow gaps, of up to 0.3 eV, and an optical one of 0.75 eV. A zero can also be false where the real crystal has a lower symmetry."}, "notes": ["The remaining notes are on the crystal's structure and ground state.", "r²SCAN puts the magnetic metals Cr, Fe and Co too low in energy beside many of their compounds, so one that has been made can seem unstable, most of all where that element is among its competing phases.", "r²SCAN can give a metal moments that are too large, or that the real one lacks, and can choose the wrong order."], "structure": {"cell": {"a": 7.995, "b": 4.482, "c": 4.162}, "sites": [["Co", "8g", 0.1761, 0.1665, 0.25], ["Pt", "4c", 0, 0.6843, 0.25]], "relaxed_in": "r²SCAN", "starting_structure": "a calculated one from the Alexandria database"}, "values": {"band_gap_eV": 0.0}, "ground_state": {"method": "r²SCAN", "program": "dft", "energy_above_hull_meV_per_atom": 40, "band_gap_eV": 0.0, "band_gap_with_spin_orbit_eV": 0.0, "magnetic_order": "ferromagnetic"}, "notes_on_the_results": {"notes": ["Neither spin has a gap at the Fermi level in HSE06."]}, "run_times": {"this_property": ["HSE06 single point with band energies (6 atoms, 216 k-points, bands at 9 k-points, spin-polarised): 5.8 min on 16 vCPUs (AMD EPYC).", "HSE06 single point (6 atoms, 216 k-points, spin-polarised): 6.8 min on 16 vCPUs (AMD EPYC).", "Together these used 3.4 vCPU-hours."]}}